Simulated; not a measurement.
{"formula": "Ba2FeO4", "space_group": "Pnma", "property": "Bader charges", "method": {"name": "r²SCAN+U (U = 2.5 eV on Fe), with Bader's analysis of the density", "program": "our DFT code", "known_error": "In our tests on over 100 crystals, our DFT code's and VASP's mean charges of an element differed by 0.01 e in the median, and by about 0.3 e at most, in perchlorates, where our DFT code's match a calculation with all the electrons."}, "notes": ["A Bader charge is not an oxidation state: in a salt it's usually smaller, and in an alloy it also counts how the atoms share the space.", "Our own script averages the atoms' charges, and gives any maximum of the density on a bond between two like atoms of a non-metal or metalloid to those atoms.", "The remaining notes are on the crystal's structure and ground state.", "In our tests on oxides, the gap in r²SCAN with a U missed measured ones by 0.5 eV on average, and was about as often too wide as too narrow.", "r²SCAN+U can choose the wrong magnetic order, or give one to a crystal that really has none."], "caution": "The crystal's structure or ground state is in some doubt; see the notes after the results.", "structure": {"cell": {"a": 7.663, "b": 5.988, "c": 10.262}, "sites": [["Ba", "4c", 0.0034, 0.25, 0.197], ["Ba", "4c", 0.151, 0.25, 0.5789], ["Fe", "4c", 0.2196, 0.25, 0.9182], ["O", "4c", 0.3302, 0.25, 0.0737], ["O", "4c", 0.4912, 0.25, 0.6124], ["O", "8d", 0.2103, 0.0131, 0.3582]], "relaxed_in": "r²SCAN+U (U = 2.5 eV on Fe)", "starting_structure": "a guess, made by putting other elements into another crystal's structure, and relaxing or resizing it with learned potentials"}, "values": {"mean_charges_e": {"Ba": 1.59, "Fe": 1.74, "O": -1.23}, "mean_basin_volumes_Å3": {"Ba": 23.7, "Fe": 8.7, "O": 15.4}}, "ground_state": {"method": "r²SCAN+U", "program": "our DFT code", "energy_above_hull_meV_per_atom": 39, "magnetic_order": "antiferromagnetic"}, "notes_on_the_results": {"notes": ["The remaining notes are on the crystal's structure and ground state.", "The crystal lies 39 meV per atom above another structure of this formula, one from our own calculations in space group Cmce.", "In rougher runs, whose k-points may differ, another magnetic order lies only 2.6 meV per Fe above the one that is given, and has a gap in r²SCAN+U that is about 0.3 eV narrower."]}, "run_times": {"this_property": ["Our DFT code, r²SCAN+U single point with Bader charges (56 atoms, 48 k-points, spin-polarised): 3.8 min on 16 vCPUs (AMD EPYC)."]}}